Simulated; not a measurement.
{"formula": "La4RhIrAu2", "space_group": "P2/m", "property": "electric field gradients and quadrupole couplings", "method": {"name": "r²SCAN", "program": "dft", "known_error": "In our tests on 74 crystals, 83 quadrupole couplings of various elements lay typically 10% from the measured ones, and within 25% four times in five, though small ones can be far off."}, "notes": ["Spin–orbit coupling is left out, which can move the gradients at and beside Ir and Au. In our tests it moved some heavy elements' by next to nothing, and Bi's in Bi₂Se₃ by over half."], "caution": "Some of these results are doubtful; see the notes after them.", "structure": {"cell": {"a": 7.302, "b": 4.227, "c": 7.62, "beta": 108.76}, "sites": [["La", "2m", 0.2614, 0, 0.7814], ["La", "2n", 0.2412, 0.5, 0.219], ["Rh", "1a", 0, 0, 0], ["Ir", "1e", 0.5, 0.5, 0], ["Au", "1f", 0, 0.5, 0.5], ["Au", "1g", 0.5, 0, 0.5]], "relaxed_in": "r²SCAN", "starting_structure": "a calculated one from the Alexandria database"}, "values": {"sites": null}, "ground_state": {"method": "r²SCAN", "program": "dft", "energy_above_hull_meV_per_atom": 38, "magnetic_order": "none"}, "notes_on_the_results": {"notes": ["The gradients are for atoms at rest. Vzz is the tensor's principal value of largest size, in 10²¹ V/m², and η its asymmetry. C_Q is the size of eQVzz/h, for ¹⁹⁷Au, which has spin 3/2 and Q = +547 mb (Stone, IAEA, INDC(NDS)-0833, 2021). A site's number counts its element's sites in the structure's order. None is given as a value, since a gradient at Au didn't settle.", "At Au1, Vzz = +1.34 at 53° to its shortest bond (to La) and η = 0.46, so ¹⁹⁷Au has C_Q = 17.7 MHz and its NQR line at 9.18 MHz. A coarser mesh of k-points changes it by 18%.", "The gradient at Au2 didn't settle, since its Vzz of about +0.67 changes by 0.20 on a coarser mesh of k-points.", "By Löwdin's projections, Au1's d orbitals hold 9.66 electrons, and dxy + dx²−y² − (dxz + dyz)/2 − dz² is +0.02, with z along the axis of Vzz. These counts move charge from anions to cations, so they compare only between sites with like neighbours, and to about 0.03 electron. A positive imbalance makes Vzz more positive, but uneven p orbitals, which aren't counted, often outweigh it.", "Vzz at other sites: La1 +1.03, La2 −1.02, Rh −1.83, Ir −4.72.", "At another element's site that isn't called unsure, a coarser mesh of k-points may change the gradient by up to a quarter, or by 0.04 × 10²¹ V/m² where it is small."]}, "run_times": {"this_property": ["r²SCAN single point with electric field gradients, 2 runs (8 atoms, 800 eV cutoff): 91 s (864 k-points) and 2.8 min (1,760 k-points) on 16 vCPUs (AMD EPYC).", "r²SCAN single point (8 atoms, 384 k-points): 17 s on 16 vCPUs (AMD EPYC).", "Together these used 73 vCPU-minutes."]}}